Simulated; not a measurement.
{"material": "monolayer α-In₂Se₃ (octahedral In down) on Pt(110)", "family": "contacts to monolayer semiconductors", "design": {"channel": "octa-down-In2Se3", "contact": "Pt", "face": "(110)"}, "system": "monolayer α-In₂Se₃ (octahedral In down) on Pt(110)", "channel": "α-In₂Se₃ (octahedral In down)", "contact": "Pt", "contact_structure": "fcc", "contact_face": "(110)", "method": "One unstrained sheet on a slab of the contact, relaxed in r²SCAN+rVV10 by our DFT code, with 0.1 eV of Gaussian smearing, from a structure that the learned potential PET-MAD had chosen and relaxed. The Fermi level and the electrostatic potential are from r²SCAN+rVV10 single points in our DFT code. The work of separation is from r²SCAN+rVV10 single points on the whole and its two parts, in our DFT code. The free sheet's HSE06 band edges, from our DFT code, with corrections for spin–orbit coupling and the k-mesh from r²SCAN+rVV10 in VASP 6.6.1 (our patched build), are placed by the electrostatic potential at the sheet's innermost atoms. The values are the cells' weighted mean. The sheet can shift the work function even of this contact's underside, so that is taken from a single point on each bare slab, with the contact's atoms left in place, in r²SCAN+rVV10 in our DFT code. The change in the vacuum level is counted from that bare underside too, so it includes any change that the sheet makes by moving the contact's top atoms.", "check_against_measurements": {"summary": "Against published spectra of 18 monolayers on clean conductors (such as those of Bruix et al.), hole barriers were 0.20 eV off (root mean square, and 0.64 at worst), and the change from one channel to another 0.13 eV off, while three monolayer transistors' electron barriers (Xing et al. and Liu et al.) were 0.16 to 0.63 eV under the calculated ones. The change from one contact to another is much less sure: in those spectra it was 0.23 eV off, no better than predicting no change (0.20), and in devices, mostly of thicker flakes that were calculated as one sheet, it was 0.34 eV off against 0.42, a gain that rests on one laboratory's series, with only 5 of 14 large calculated changes measured at half their size or more. One more measured contact gave no result, as its relaxation didn't settle. A later comparison, with one spectrum each of MoSSe, WSSe, PtTe₂, phosphorene, arsenene and PbI₂ (such as that of Sakano et al.), was worse: their hole barriers were 0.38 eV off (0.73 for phosphorene), and a change of channel 0.41 eV, against 0.73 for predicting none. Beyond those, only the dichalcogenides of Mo and W, PtSe₂, InSe and GaSe were compared. The other properties, the metallic compounds and most of the other contacts weren't.", "properties": {"electron barrier": {"bar": "missed, with an error of 0.23 eV in a change of contact in spectra, against 0.20 for predicting no change, though it met the bar in devices and, over all the spectra, for a change of channel", "least_change_taken_as_resolved": "0.45 eV"}, "hole barrier": {"bar": "missed, with an error of 0.23 eV in a change of contact in spectra, against 0.20 for predicting no change, though it met the bar in devices and, over all the spectra, for a change of channel", "least_change_taken_as_resolved": "0.45 eV"}}, "failed": {"a barrier's change between two contacts, against spectra": "an error in a change of 0.23 eV, against a bar of 0.40 and 0.20 for predicting no change, though it beat that against devices"}}, "limits": "This is an ideal, clean and static contact to an undoped sheet, unlike a metal that is evaporated straight onto one. The free sheet's edges are moved rigidly, which leaves out the contact's screening of the gap and the mixing of their states. Barriers read from transistors can be far lower. Only pure Fe, Co and Ni have spin, and no charge density wave is looked for, though a contact's free top layer can relax into one. A thin slab's work function and the change in its vacuum level swing with its thickness, and the sheet can settle differently on each slab. Here the two slabs' changes are 0.06 eV apart (1.1% of the work function).", "notes": ["its edges are moved with the potential at its middle, so once carriers enter a band that lies on one side, the barriers can be off by about 0.3 eV"], "caution": "Some of these results are doubtful; see the notes after them.", "definitions": "The electron barrier is the sheet's conduction edge less the Fermi level, and the hole barrier the Fermi level less its valence edge. The spacing is between the two facing planes of atoms. The work of separation parts the two without letting either relax.", "free_sheet": {"structure": "α", "lattice_A": [4.028, 4.028], "ionisation_energy_eV": 6.893, "electron_affinity_eV": 5.355}, "values": {"electron_barrier_eV": -0.301, "hole_barrier_eV": 1.839, "work_function_of_slab_underside_eV": 5.337, "vacuum_level_change_on_adding_sheet_eV": -1.306, "rigid_work_of_separation_J_per_m2": 1.681, "spacing_between_outer_planes_A": 2.118}, "cells": [{"contact_thickness": "6 planes", "contact_strains": [0.0262, 0.0055], "area_A2": 56.2, "weight": 0.5, "values": {"electron_barrier_eV": -0.301, "hole_barrier_eV": 1.839, "work_function_of_slab_underside_eV": 5.385, "vacuum_level_change_on_adding_sheet_eV": -1.337, "rigid_work_of_separation_J_per_m2": 1.816, "spacing_between_outer_planes_A": 2.102}, "largest_force_eV_per_A": 0.02, "structure_from_learned_potential": {"cell_A": [[4.028, 0.0, 0.0], [0.0, 13.953, 0.0], [0.0, 0.0, 29.776]], "symbols": ["Se", "In", "Se", "In", "Se", "Se", "In", "Se", "In", "Se", "Se", "In", "Se", "In", "Se", "Se", "In", "Se", "In", "Se", "Pt", "Pt", "Pt", "Pt", "Pt", "Pt", "Pt", "Pt", "Pt", "Pt", "Pt", "Pt", "Pt", "Pt", "Pt", "Pt", "Pt", "Pt", "Pt", "Pt", "Pt", "Pt", "Pt", "Pt", "Pt", "Pt", "Pt", "Pt", "Pt", "Pt"], "positions_A": [[2.97, 7.706, 22.649], [2.935, 10.079, 21.533], [2.872, 10.065, 18.992], [4.891, 8.913, 17.337], [2.938, 7.831, 15.854], [4.951, 11.224, 22.776], [4.987, 13.546, 21.544], [4.984, 13.566, 19.0], [6.967, 12.386, 17.406], [4.876, 11.222, 15.958], [2.972, 14.745, 22.726], [2.948, 17.023, 21.397], [2.888, 17.055, 18.844], [4.926, 15.846, 17.281], [3.017, 14.591, 15.862], [4.964, 18.206, 22.605], [4.986, 20.535, 21.376], [4.956, 20.497, 18.823], [6.919, 19.367, 17.142], [4.832, 18.17, 15.697], [-0.056, 0.089, 13.692], [0.071, 2.85, 13.716], [0.073, 5.568, 13.704], [-0.072, 8.323, 13.69], [0.036, 11.183, 13.671], [2.006, 12.586, 12.417], [2.019, 1.43, 12.393], [2.051, 4.197, 12.364], [2.015, 6.967, 12.388], [2.002, 9.767, 12.417], [0.0, 11.162, 11.034], [0.0, 0.0, 11.034], [0.0, 2.791, 11.034], [0.0, 5.581, 11.034], [0.0, 8.372, 11.034], [2.014, 9.767, 9.627], [2.014, 12.558, 9.627], [2.014, 1.395, 9.627], [2.014, 4.186, 9.627], [2.014, 6.976, 9.627], [0.0, 8.372, 8.119], [0.0, 11.162, 8.119], [0.0, 0.0, 8.119], [0.0, 2.791, 8.119], [0.0, 5.581, 8.119], [2.014, 6.976, 7.0], [2.014, 9.767, 7.0], [2.014, 12.558, 7.0], [2.014, 1.395, 7.0], [2.014, 4.186, 7.0]]}, "structure_after_dft": {"cell_A": [[4.028, 0.0, 0.0], [0.0, 13.953, 0.0], [0.0, 0.0, 29.776]], "symbols": ["Se", "In", "Se", "In", "Se", "Se", "In", "Se", "In", "Se", "Se", "In", "Se", "In", "Se", "Se", "In", "Se", "In", "Se", "Pt", "Pt", "Pt", "Pt", "Pt", "Pt", "Pt", "Pt", "Pt", "Pt", "Pt", "Pt", "Pt", "Pt", "Pt", "Pt", "Pt", "Pt", "Pt", "Pt", "Pt", "Pt", "Pt", "Pt", "Pt", "Pt", "Pt", "Pt", "Pt", "Pt"], "positions_A": [[2.957, 7.772, 22.637], [2.929, 10.108, 21.444], [2.882, 10.028, 18.903], [4.918, 8.841, 17.279], [2.966, 7.749, 15.813], [4.946, 11.266, 22.676], [4.983, 13.594, 21.447], [4.946, 13.512, 18.908], [6.935, 12.36, 17.306], [4.854, 11.162, 15.913], [2.966, 14.774, 22.644], [2.974, 17.108, 21.391], [2.851, 16.988, 18.848], [4.872, 15.817, 17.245], [2.974, 14.569, 15.776], [4.987, 18.258, 22.636], [4.978, 20.576, 21.381], [4.908, 20.46, 18.825], [6.868, 19.286, 17.178], [4.764, 18.146, 15.646], [-0.019, 0.049, 13.679], [0.026, 2.816, 13.711], [0.072, 5.552, 13.688], [-0.061, 8.313, 13.686], [0.038, 11.158, 13.658], [2.018, 12.567, 12.427], [2.017, 1.412, 12.41], [2.048, 4.184, 12.38], [2.017, 6.964, 12.401], [2.006, 9.753, 12.426], [0.0, 11.162, 11.01], [0.0, 0.0, 11.01], [0.0, 2.791, 11.01], [0.0, 5.581, 11.01], [0.0, 8.372, 11.01], [2.014, 9.767, 9.679], [2.014, 12.558, 9.679], [2.014, 1.395, 9.679], [2.014, 4.186, 9.679], [2.014, 6.976, 9.679], [0.0, 8.372, 8.163], [0.0, 11.162, 8.163], [0.0, 0.0, 8.163], [0.0, 2.791, 8.163], [0.0, 5.581, 8.163], [2.014, 6.976, 7.066], [2.014, 9.767, 7.066], [2.014, 12.558, 7.066], [2.014, 1.395, 7.066], [2.014, 4.186, 7.066]]}}, {"contact_thickness": "7 planes", "contact_strains": [0.0262, 0.0055], "area_A2": 56.2, "weight": 0.5, "values": {"electron_barrier_eV": -0.301, "hole_barrier_eV": 1.839, "work_function_of_slab_underside_eV": 5.289, "vacuum_level_change_on_adding_sheet_eV": -1.276, "rigid_work_of_separation_J_per_m2": 1.545, "spacing_between_outer_planes_A": 2.133}, "largest_force_eV_per_A": 0.023, "structure_from_learned_potential": {"cell_A": [[4.028, 0.0, 0.0], [0.0, 13.953, 0.0], [0.0, 0.0, 31.147]], "symbols": ["Se", "In", "Se", "In", "Se", "Se", "In", "Se", "In", "Se", "Se", "In", "Se", "In", "Se", "Se", "In", "Se", "In", "Se", "Pt", "Pt", "Pt", "Pt", "Pt", "Pt", "Pt", "Pt", "Pt", "Pt", "Pt", "Pt", "Pt", "Pt", "Pt", "Pt", "Pt", "Pt", "Pt", "Pt", "Pt", "Pt", "Pt", "Pt", "Pt", "Pt", "Pt", "Pt", "Pt", "Pt", "Pt", "Pt", "Pt", "Pt", "Pt"], "positions_A": [[3.139, 12.618, 23.969], [3.122, 14.948, 22.742], [3.108, 14.892, 20.191], [5.152, 13.768, 18.495], [3.205, 12.563, 17.059], [5.14, 16.07, 24.018], [5.165, 18.446, 22.907], [5.196, 18.416, 20.367], [7.196, 17.264, 18.711], [5.126, 16.19, 17.225], [3.151, 19.594, 24.146], [3.114, 21.91, 22.903], [3.087, 21.92, 20.362], [5.119, 20.732, 18.771], [3.174, 19.573, 17.33], [5.131, 23.11, 24.083], [5.152, 25.39, 22.758], [5.186, 25.412, 20.207], [7.171, 24.204, 18.643], [5.059, 22.944, 17.238], [-0.026, -0.009, 15.059], [0.047, 2.751, 15.048], [-0.001, 5.596, 15.034], [0.037, 8.439, 15.052], [-0.016, 11.206, 15.068], [2.002, 12.568, 13.782], [2.017, 1.381, 13.814], [2.035, 4.183, 13.842], [2.034, 7.005, 13.844], [2.014, 9.805, 13.822], [0.0, 11.162, 12.379], [0.0, 0.0, 12.379], [0.0, 2.791, 12.379], [0.0, 5.581, 12.379], [0.0, 8.372, 12.379], [2.014, 9.767, 10.998], [2.014, 12.558, 10.998], [2.014, 1.395, 10.998], [2.014, 4.186, 10.998], [2.014, 6.976, 10.998], [0.0, 8.372, 9.651], [0.0, 11.162, 9.651], [0.0, 0.0, 9.651], [0.0, 2.791, 9.651], [0.0, 5.581, 9.651], [2.014, 6.976, 8.108], [2.014, 9.767, 8.108], [2.014, 12.558, 8.108], [2.014, 1.395, 8.108], [2.014, 4.186, 8.108], [0.0, 5.581, 7.0], [0.0, 8.372, 7.0], [0.0, 11.162, 7.0], [0.0, 0.0, 7.0], [0.0, 2.791, 7.0]]}, "structure_after_dft": {"cell_A": [[4.028, 0.0, 0.0], [0.0, 13.953, 0.0], [0.0, 0.0, 31.147]], "symbols": ["Se", "In", "Se", "In", "Se", "Se", "In", "Se", "In", "Se", "Se", "In", "Se", "In", "Se", "Se", "In", "Se", "In", "Se", "Pt", "Pt", "Pt", "Pt", "Pt", "Pt", "Pt", "Pt", "Pt", "Pt", "Pt", "Pt", "Pt", "Pt", "Pt", "Pt", "Pt", "Pt", "Pt", "Pt", "Pt", "Pt", "Pt", "Pt", "Pt", "Pt", "Pt", "Pt", "Pt", "Pt", "Pt", "Pt", "Pt", "Pt", "Pt"], "positions_A": [[3.119, 12.63, 23.975], [3.107, 14.954, 22.734], [3.164, 14.882, 20.185], [5.223, 13.739, 18.495], [3.287, 12.563, 17.016], [5.128, 16.087, 24.007], [5.158, 18.443, 22.856], [5.188, 18.407, 20.318], [7.184, 17.233, 18.683], [5.113, 16.162, 17.198], [3.141, 19.602, 24.09], [3.111, 21.922, 22.844], [3.125, 21.9, 20.307], [5.163, 20.731, 18.708], [3.21, 19.544, 17.313], [5.128, 23.114, 24.035], [5.134, 25.42, 22.738], [5.209, 25.392, 20.195], [7.21, 24.193, 18.61], [5.088, 22.932, 17.17], [-0.037, -0.008, 15.036], [0.048, 2.753, 15.049], [-0.021, 5.579, 15.03], [0.01, 8.407, 15.047], [-0.019, 11.18, 15.044], [1.99, 12.561, 13.771], [2.014, 1.388, 13.794], [2.025, 4.176, 13.815], [2.017, 6.985, 13.816], [2.008, 9.78, 13.8], [0.0, 11.162, 12.374], [0.0, 0.0, 12.374], [0.0, 2.791, 12.374], [0.0, 5.581, 12.374], [0.0, 8.372, 12.374], [2.014, 9.767, 10.996], [2.014, 12.558, 10.996], [2.014, 1.395, 10.996], [2.014, 4.186, 10.996], [2.014, 6.976, 10.996], [0.0, 8.372, 9.678], [0.0, 11.162, 9.678], [0.0, 0.0, 9.678], [0.0, 2.791, 9.678], [0.0, 5.581, 9.678], [2.014, 6.976, 8.148], [2.014, 9.767, 8.148], [2.014, 12.558, 8.148], [2.014, 1.395, 8.148], [2.014, 4.186, 8.148], [0.0, 5.581, 7.048], [0.0, 8.372, 7.048], [0.0, 11.162, 7.048], [0.0, 0.0, 7.048], [0.0, 2.791, 7.048]]}}], "notes_on_the_results": {"notes": ["the sheet is polar, so its ionisation energy and affinity are those of the side that faces the contact; on the free sheet's far side the vacuum level differs from that side's by −1.36 eV, in r²SCAN+rVV10", "in the slab's own method the sheet's conduction edge lies at −0.43 eV from the Fermi level, so with 0.1 eV of smearing electrons enter that band and hold the Fermi level there; the electron barrier uses HSE06's edge with its spin–orbit shift, which lies at +0.13 eV from that one", "the sheet is chemically bound, by over 1 J/m², so mixed states may lie in its gap, and the barriers only say where the free sheet's edges would lie"]}, "run_times": ["starting structure from the learned potential PET-MAD, 2 runs (50 to 55 atoms): 36 to 39 s each on 16 vCPUs (AMD EPYC).", "r²SCAN+rVV10 relaxation in our DFT code, 2 runs (50 to 55 atoms): 306 to 357 s each on 16 vCPUs (AMD EPYC).", "r²SCAN+rVV10 single point in our DFT code, 2 runs (50 to 55 atoms): 188 to 224 s each on 16 vCPUs (AMD EPYC).", "r²SCAN+rVV10 single points on the whole and its two parts in our DFT code, 2 runs (50 to 55 atoms): 208 to 258 s each on 16 vCPUs (AMD EPYC).", "single point in r²SCAN+rVV10, in our DFT code, 2 runs (30 to 35 atoms): 148 to 314 s each on 8 vCPUs (Intel Xeon)."]}